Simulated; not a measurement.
{"formula": "AuBiSb", "space_group": "P2_13", "property": "relaxed structure and formation energy", "method": {"name": "r²SCAN+rVV10", "program": "our DFT code"}, "notes": ["A learned potential took the relaxation's first steps, and DFT finished it. No distortion of lower symmetry was looked for, except any that an order of spins or orbitals brings, so the crystal may be unstable against one.", "The values with spin–orbit coupling rest on a further run, with no atom moved. All the others leave it out. In our tests on six compounds, our DFT code and VASP differed by 0.01 eV per atom on average in the coupling's effect on the formation energy.", "The hull is built from a list of measured and predicted phases of these elements, in the same method. Most of those were relaxed by a learned potential and then loosely by DFT, which in a few left the potential's cell as it was.", "In our tests the cohesive energies of 22 transition metals missed by 0.4 eV per atom on average, and a compound carries its elements' errors in proportion.", "Without spin–orbit coupling, which lowers free atoms of Tl, Pb, Bi and Po, the cohesive energy is too high.", "The states at the Fermi level are averaged over about 0.1 eV.", "The formation energy is relative to fcc Au, rhombohedral Bi and rhombohedral Sb.", "Our list of phases has no other structure of this formula, so none was compared."], "values": {"formation_energy_eV_per_atom": -0.033, "energy_above_hull_meV_per_atom": 0, "cohesive_energy_eV_per_atom": 3.08, "band_gap_eV": 0.0, "states_at_fermi_level_per_eV_per_atom": 0.45, "unenhanced_sommerfeld_coefficient_mJ_per_K2_per_mol_of_atoms": 1.06, "density_g_per_cm3": 11.07, "volume_Å3_per_atom": 26.37, "magnetic_order": "none", "formation_energy_with_spin_orbit_eV_per_atom": -0.023, "band_gap_with_spin_orbit_eV": 0.0, "states_at_fermi_level_with_spin_orbit_per_eV_per_atom": 0.5, "dimensions_of_bonding": 3, "is_polar": false, "nearest_neighbours_Å": {"Au–Sb": 2.77, "Au–Bi": 2.88}, "neighbours": {"Au": "3 Sb at 2.77 Å and 3 Bi at 2.88 Å", "Bi": "3 Au at 2.88 Å and 1 Sb at 2.98 Å", "Sb": "3 Au at 2.77 Å and 1 Bi at 2.98 Å"}, "lowest_mixture_of_other_formulas": [{"formula": "AuBi2", "space_group": "Pa-3", "share_of_atoms": 0.5, "formation_energy_eV_per_atom": -0.003, "structure_is_by_analogy": true}, {"formula": "AuSb2", "space_group": "Pa-3", "share_of_atoms": 0.5, "formation_energy_eV_per_atom": -0.055, "structure_is_from": "the Materials Project"}], "energy_above_that_mixture_meV_per_atom": -4}, "structure": {"cell": {"a": 6.815}, "sites": [["Au", "4a", 0.01, 0.01, 0.01], ["Bi", "4a", 0.3714, 0.3714, 0.3714], ["Sb", "4a", 0.6235, 0.6235, 0.6235]], "relaxed_in": "r²SCAN+rVV10", "before_relaxation": {"source": "a calculated one from the Alexandria database", "space_group": "P2_13", "cell": {"a": 6.915}, "sites": [["Au", "4a", 0.0115, 0.0115, 0.0115], ["Bi", "4a", 0.3695, 0.3695, 0.3695], ["Sb", "4a", 0.6211, 0.6211, 0.6211]]}}, "notes_on_the_results": {"notes": ["The relaxed crystal is itself among the listed phases, one from Alexandria.", "No lower state came from starting with parallel spins."], "on_the_method": {"known_error": "On compounds with a large volume per atom in our tests, it missed measured formation enthalpies by 0.06 eV per atom and volumes by 1.7% on average. Its competing phases and elements may have used any of our builds. Put on one zero, their energies agreed within 0.13 meV per atom in nine of ten, but about one magnetic run in fifty ended in another state."}}, "run_times": {"relaxation_and_ground_state": ["The learned potential PET-MAD, first guess at the structure, which DFT may not use (12 atoms): 10 s on 4 vCPUs (Intel Xeon).", "Our DFT code, r²SCAN+rVV10 single point, 5 runs (12 atoms): from 12 s (5×5×5 k-mesh, light settings) to 20 s (250 k-points) on 4 vCPUs (AMD EPYC), summing to 83 s.", "Our DFT code, r²SCAN+rVV10 relaxation (12 atoms, 128 k-points, 5 steps): 12 s on 16 vCPUs (AMD EPYC).", "Our DFT code, r²SCAN+rVV10 single point with band energies (12 atoms, 128 k-points, bands at 58 k-points): 14 s on 16 vCPUs (AMD EPYC).", "Our DFT code, r²SCAN+rVV10 single point with density of states (12 atoms, 54 k-points, 432-point k-mesh for the density of states): 9 s on 16 vCPUs (AMD EPYC).", "Our DFT code, r²SCAN+rVV10+SOC single point with density of states (12 atoms, 54 k-points, 432-point k-mesh for the density of states): 24 s on 16 vCPUs (AMD EPYC).", "Together these used 22 vCPU-minutes."]}}